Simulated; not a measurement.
{"molecule": "CrF2", "what": "How chromium difluoride ionises, takes up an electron and breaks into ions, in the gas", "formula": "CrF2", "about": "Each species is calculated as one molecule in vacuum, in its lowest form found. Molecules are chosen to fill series, and some have never been made.", "series": ["The ions of MF2, in the gas", "The ions of CrX2, in the gas", "The ions of CrOₙF2, in the gas", "The ions of CrCp₂₋ₙFₙ, in the gas", "The ions of CrFₙ, in the gas", "Ions by the loss of F from MF2, in the gas", "Ions by the loss of X from CrX2, in the gas", "Ions by the loss of F from CrOₙF2, in the gas", "Ions by the loss of F from CrFₙ, in the gas"], "method": {"program": "PySCF 2.15.1, with density fitting. Our own code converges most of its orbitals, by direct minimisation, moves the atoms, and does some of its sums in a faster order.", "structures": "Relaxed in ωB97X-D3(BJ) and def2-TZVP (def2-SVP on C and H past 12 atoms), with core potentials beyond Kr, and with diffuse s and p functions for an anion. Differences of its forces gave the harmonic vibrations. Hirshfeld's charges and spins rest on spherical, spin-restricted Hartree–Fock atoms in their ground configurations, with fractional fillings.", "search": "A neutral's shapes, conformers and spins were searched with the learned potential OrbMol-v2, and then with DFT. Each ion was relaxed in its likely spins, first in def2-SVP, from the neutral's structure, from forms that the potential proposed and, with up to 8 atoms, from stretched and bent ones. It's the lowest form that any start reached, even if its bonds changed. Other isomers weren't searched for, and may lie lower.", "energies": "Differences of single points on those structures, with all electrons and scalar relativity (X2C), in x2c-TZVPPall with diffuse s, p and d functions (on H, x2c-TZVPall with a diffuse s). Each electronic state is the lowest found in ωB97X-D3(BJ), and the other methods start from it. Open shells are unrestricted, and so is a singlet where that was found to lower it. The main method is ωB97M-V, whose VV10 term is added after convergence, and B2GP-PLYP is a double hybrid. Each species has the spin that is lowest in ωB97M-V, unless all three other functionals put another lower. PBE0, and r²SCAN more so, tend to spread a hole or an extra electron too widely, which makes such ions too stable. An anion counts only if it holds its electron, in ωB97M-V and at its own structure, since the energy of one that doesn't depends on the basis.", "CCSD(T)": "On BHandHLYP's determinant of the same state, in x2c-QZVPPall with diffuse s to f functions (on H, x2c-TZVPPall with diffuse s and p). The empty orbitals are cut to the natural ones with fillings over about 10⁻⁴, and MP2 adds the rest. The valence is correlated, with the outer core of groups 1 to 12 and the filled d shell of groups 13 and 14. It isn't extrapolated to a complete basis.", "shared_terms": "Every method's value includes the same spin–orbit shift, from two-component X2C with Boettger's screening, in a split-valence basis, with 30% exact and 70% non-collinear Slater exchange, whose spin part is scaled where a transition metal's spin would otherwise change. In tests that scaling itself lowered a state by up to 0.14 eV (2% of an ionisation energy), and which states had it isn't recorded. The shift can also miss much of a degenerate level's lowering, which matters most in small radicals of heavy metals. Adiabatic values and thresholds are for 0 K, with the same unscaled zero-point energies. Vertical ones have none. An affinity is positive where the anion lies below the neutral.", "neutrals_whose_search_was_refined_in_PBE0-D3(BJ)_in_dft": ["CrF2", "CrF"]}, "checks_against_measurements": ["On 24 measured vertical ionisation energies of transition metals' compounds (d⁰ and d¹⁰ halides and oxides, metallocenes and two carbonyls), ωB97M-V is off by a mean of 0.22 eV (2.3%), which passes the limit of 5% that was set beforehand, as do its trends. It had no case like this one, so this counts as unchecked.", "On 23 measured adiabatic ionisation energies of transition metals' compounds (small oxides, carbonyls, Cp compounds and three monofluorides), ωB97M-V is off by a mean of 0.22 eV (2.9%), which passes the limit of 5% that was set beforehand, as do its trends. It had no case like this one, so this counts as unchecked.", "On 36 measured adiabatic electron affinities of transition metals' compounds (mostly oxides and carbonyls, with only two halides), ωB97M-V is off by a mean of 0.20 eV (9.8%), which passes the limit of 12% that was set beforehand, as do its trends. It had no case like this one, so this counts as unchecked.", "On 14 measured vertical detachment energies (two thirds of them of metal halides' closed-shell anions), ωB97M-V is off by a mean of 0.13 eV (2.7%), but that is too few to judge. It gave no value for 1 more. Its mean signed error is -2.0%, and its largest is 0.22 eV. Its differences between related molecules are 17% off, and 5 of the 5 that are clearly not zero have the right sign. The other methods' mean errors are PBE0-D3(BJ) 11.1% on 14, r²SCAN-D4 15.0% on 14, B2GP-PLYP-D3(BJ) 5.4% on 14, CCSD(T) 1.2% on 14.", "On 16 measured thresholds of dissociative ionisation (of halomethanes, three hydrides and three carbonyls), ωB97M-V is off by a mean of 0.25 eV (2.1%), which passes the limit of 3% that was set beforehand, as do its trends. It had no case like this one, so this counts as unchecked.", "Vertical affinities and the other thresholds have no check of their own."], "check_of_the_search": "120 of these molecules, of up to 25 atoms, were drawn at random and calculated again from other starts, with twice the search. Of 63 main-group ones, 59 kept their ionisation energies and adiabatic affinity within 0.05 eV (about 0.5% of an ionisation energy), and in 1 a value changed by over 0.2 eV or only one search found the ion. Of 57 with a transition metal, 54 kept their ionisation energies and adiabatic affinity within 0.05 eV (about 0.5% of an ionisation energy), and in none a value changed by over 0.2 eV or only one search found the ion.", "check_in_a_second_code": "Psi4 1.11 repeated ωB97M-V's single points for 56 small molecules drawn at random, from its own first guess and with no search for the electronic state. Of 99 adiabatic ionisation energies and affinities, 88 agree within 0.02 eV (about 0.2% of an ionisation energy, or 1% of an affinity), and 9 differ by over 0.1 eV. In 8 of those Psi4's total energies are the higher, as they would be if it stopped in a higher state. The median difference is 0.3 meV. ", "doubts": ["Some of these results are doubtful; see the notes after them."], "ionisation": {"vertical_ionisation_energy": {"eV": {"ωB97M-V": 10.07, "PBE0-D3(BJ)": 10.09, "r²SCAN-D4": 9.91, "B2GP-PLYP-D3(BJ)": 10.13, "CCSD(T)": 10.16}, "agreement": "They agree on its sign, and span 0.25 eV (2% of ωB97M-V's).", "of_which_eV": {"spin–orbit": 0.0}}, "adiabatic_ionisation_energy": {"eV": {"ωB97M-V": 9.74, "PBE0-D3(BJ)": 9.75, "r²SCAN-D4": 9.64, "B2GP-PLYP-D3(BJ)": 9.81, "CCSD(T)": 9.82}, "agreement": "They agree on its sign, and span 0.18 eV (2% of ωB97M-V's).", "of_which_eV": {"zero-point": 0.03, "spin–orbit": 0.0}}, "the_ion's_relaxation_from_the_neutral's_structure_in_ωB97M-V_eV": -0.36, "the_orbital_that_is_emptied_in_ωB97M-V": {"percent_on": {"Cr 3d": 57, "Cr 4s": 24, "F 2p": 12, "beyond the free atoms' filled and partly filled shells": 6}, "rms_radius_Å": 1.2, "without_that_electron_it_is_a": "quartet"}}, "attachment": {"vertical_electron_affinity": {"eV": {"ωB97M-V": 1.01, "PBE0-D3(BJ)": 1.13, "r²SCAN-D4": 1.14, "B2GP-PLYP-D3(BJ)": 1.03, "CCSD(T)": 1.11}, "agreement": "They agree on its sign, and span 0.13 eV (13% of ωB97M-V's).", "of_which_eV": {"spin–orbit": 0.0}}, "adiabatic_electron_affinity": {"eV": {"ωB97M-V": 1.53, "PBE0-D3(BJ)": 1.65, "r²SCAN-D4": 1.6, "B2GP-PLYP-D3(BJ)": 1.62, "CCSD(T)": 1.58}, "agreement": "They agree on its sign, and span 0.12 eV (8% of ωB97M-V's).", "of_which_eV": {"zero-point": 0.02, "spin–orbit": 0.0}}, "anion's_vertical_detachment_energy": {"eV": {"ωB97M-V": 1.76, "PBE0-D3(BJ)": 2.02, "r²SCAN-D4": 2.13, "B2GP-PLYP-D3(BJ)": 1.81, "CCSD(T)": 1.83}, "agreement": "They agree on its sign, and span 0.37 eV (21% of ωB97M-V's).", "of_which_eV": {"spin–orbit": -0.02}}, "the_ion's_relaxation_from_the_neutral's_structure_in_ωB97M-V_eV": -0.5, "the_extra_electron's_orbital_in_the_relaxed_anion_in_ωB97M-V": {"percent_on": {"Cr 4s": 59, "Cr 3d": 40}, "rms_radius_Å": 1.8, "without_that_electron_it_is_a": "quintet"}}, "breaking": {"a_threshold_is": "The least energy that an electron has to bring, for two parts at rest in their lowest forms. An ion can appear later than that, since no barrier or rate of breaking is calculated, and attachment happens only at the molecule's resonances, which aren't calculated either. A negative threshold means that the step gives out energy. To break a bond into neutrals or an ion pair, an electron usually has to excite the molecule first, which can take several eV more than the energy given. Only the breaks that are listed were calculated, and another, such as one within a ligand or the loss of H2 or HX, may need less.", "breaks": [{"parts": [{"species": "CrF", "name": "chromium monofluoride", "spins": {"CrF": "sextet", "CrF⁺": "quintet", "CrF⁻": "quintet"}, "in_ωB97M-V_eV": {"adiabatic ionisation energy": 7.99, "adiabatic electron affinity": 0.91}}, {"species": "F", "name": "fluorine atom", "spins": {"F": "doublet", "F⁺": "triplet", "F⁻": "singlet"}, "in_ωB97M-V_eV": {"adiabatic ionisation energy": 17.43, "adiabatic electron affinity": 3.34}}], "thresholds": [{"bond dissociation energy at 0 K": "CrF2 → CrF + F", "eV": {"ωB97M-V": 5.13, "PBE0-D3(BJ)": 4.97, "r²SCAN-D4": 5.11, "B2GP-PLYP-D3(BJ)": 5.19, "CCSD(T)": 5.28}, "agreement": "They agree on its sign, and span 0.31 eV (6% of ωB97M-V's).", "of_which_eV": {"zero-point": -0.05, "spin–orbit": 0.0}}, {"dissociative ionisation": "e⁻ + CrF2 → CrF⁺ + F + 2 e⁻", "eV": {"ωB97M-V": 13.11, "PBE0-D3(BJ)": 13.13, "r²SCAN-D4": 13.46, "B2GP-PLYP-D3(BJ)": 13.11, "CCSD(T)": 13.28}, "agreement": "They agree on its sign, and span 0.35 eV (3% of ωB97M-V's).", "of_which_eV": {"zero-point": -0.04, "spin–orbit": 0.0}, "dissociation_energy_of_CrF2⁺_into_these_in_ωB97M-V_eV": 3.37}, {"dissociative ionisation": "e⁻ + CrF2 → CrF + F⁺ + 2 e⁻", "eV": {"ωB97M-V": 22.56, "PBE0-D3(BJ)": 22.4, "r²SCAN-D4": 22.63, "B2GP-PLYP-D3(BJ)": 22.56, "CCSD(T)": 22.6}, "agreement": "They agree on its sign, and span 0.23 eV (1% of ωB97M-V's).", "of_which_eV": {"zero-point": -0.05, "spin–orbit": 0.0}, "dissociation_energy_of_CrF2⁺_into_these_in_ωB97M-V_eV": 12.82}, {"dissociative attachment": "e⁻ + CrF2 → CrF⁻ + F", "eV": {"ωB97M-V": 4.22, "PBE0-D3(BJ)": 4.25, "r²SCAN-D4": 4.44, "B2GP-PLYP-D3(BJ)": 4.32, "CCSD(T)": 4.31}, "agreement": "They agree on its sign, and span 0.22 eV (5% of ωB97M-V's).", "of_which_eV": {"zero-point": -0.06, "spin–orbit": 0.0}, "dissociation_energy_of_CrF2⁻_into_these_in_ωB97M-V_eV": 5.75}, {"dissociative attachment": "e⁻ + CrF2 → CrF + F⁻", "eV": {"ωB97M-V": 1.79, "PBE0-D3(BJ)": 1.75, "r²SCAN-D4": 1.82, "B2GP-PLYP-D3(BJ)": 1.84, "CCSD(T)": 1.94}, "agreement": "They agree on its sign, and span 0.19 eV (11% of ωB97M-V's).", "of_which_eV": {"zero-point": -0.05, "spin–orbit": 0.0}, "dissociation_energy_of_CrF2⁻_into_these_in_ωB97M-V_eV": 3.33}, {"ion pair": "e⁻ + CrF2 → CrF⁺ + F⁻ + e⁻", "eV": {"ωB97M-V": 9.78, "PBE0-D3(BJ)": 9.91, "r²SCAN-D4": 10.17, "B2GP-PLYP-D3(BJ)": 9.76, "CCSD(T)": 9.93}, "agreement": "They agree on its sign, and span 0.41 eV (4% of ωB97M-V's).", "of_which_eV": {"zero-point": -0.04, "spin–orbit": 0.0}}]}], "notes": ["In ωB97M-V the lowest dissociative ionisation here is e⁻ + CrF2 → CrF⁺ + F + 2 e⁻, at 13.11 eV. It's the lowest in the other methods too.", "In ωB97M-V the lowest dissociative attachment here is e⁻ + CrF2 → CrF + F⁻, at 1.79 eV. It's the lowest in the other methods too."]}, "structures": [{"species": "CrF2", "spin": "quintet", "⟨S²⟩_in_ωB97M-V": 6.01, "in_ωB97X-D3(BJ)": {"parts": [{"part": "Cr", "count": 1, "Hirshfeld_charge_e": 0.7, "Hirshfeld_spin": 3.89}, {"part": "F", "count": 2, "distances_Å": {"Cr–F": 1.78}, "Hirshfeld_charge_e": -0.35, "Hirshfeld_spin": 0.06}], "angles_degrees": {"F–Cr–F": [137]}, "zero_point_energy_eV": 0.09, "harmonic_wavenumbers_cm⁻¹": "120 619 717", "atoms_Å": "Cr 0.000 0.000 0.000; F -0.982 0.319 1.450; F 0.560 -1.418 -0.917"}}, {"species": "CrF2⁺", "spin": "quartet", "⟨S²⟩_in_ωB97M-V": 3.77, "spins_relaxed": ["doublet", "quartet"], "starts_relaxed": {"by the learned potential": 40, "by DFT": 9}, "in_ωB97X-D3(BJ)": {"parts": [{"part": "Cr", "count": 1, "Hirshfeld_charge_e": 1.31, "Hirshfeld_spin": 2.92}, {"part": "F", "count": 2, "distances_Å": {"Cr–F": 1.673}, "Hirshfeld_charge_e": -0.16, "Hirshfeld_spin": 0.04}], "angles_degrees": {"F–Cr–F": [133]}, "zero_point_energy_eV": 0.117, "harmonic_wavenumbers_cm⁻¹": "174 815 896", "atoms_Å": "Cr 0.000 0.000 0.000; F -0.969 0.231 1.344; F 0.510 -1.376 -0.804"}}, {"species": "CrF2⁻", "spin": "sextet", "⟨S²⟩_in_ωB97M-V": 8.75, "spins_relaxed": ["doublet", "quartet", "sextet"], "starts_relaxed": {"by the learned potential": 40, "by DFT": 10}, "in_ωB97X-D3(BJ)": {"parts": [{"part": "Cr", "count": 1, "Hirshfeld_charge_e": 0.01, "Hirshfeld_spin": 4.84}, {"part": "F", "count": 2, "distances_Å": {"Cr–F": 1.923}, "Hirshfeld_charge_e": -0.51, "Hirshfeld_spin": 0.08}], "angles_degrees": {"F–Cr–F": [180]}, "zero_point_energy_eV": 0.072, "harmonic_wavenumbers_cm⁻¹": "92 94 447 535", "atoms_Å": "Cr 0.000 0.000 0.000; F 0.346 1.489 -1.166; F -0.346 -1.489 1.166"}}], "notes_on_the_results": {"doubts": ["In r²SCAN-D4, CrF2 at the anion's structure slid away from the electronic state that it started in."]}, "run_times": ["ωB97X-D3(BJ) relaxations of a neutral species, with its vibrations, and its single points in four functionals and with spin–orbit coupling, and its ions at that structure, its Hartree–Fock orbitals and its dipole in small fields, in PySCF, 3 runs (1 to 3 atoms): 14 to 216 s each on 4 vCPUs (AMD EPYC).", "CCSD(T) in a quadruple-zeta basis, in PySCF, 9 runs (2 to 3 atoms): 43 to 264 s each on 8 vCPUs (AMD EPYC, Intel Xeon).", "search over the ions' shapes, conformers and spins, with the learned potential OrbMol-v2 (3 atoms): 26 s on 4 vCPUs (AMD EPYC).", "ωB97X-D3(BJ) relaxations of a cation, with its vibrations, and its single points in four functionals and with spin–orbit coupling, in PySCF, 3 runs (1 to 3 atoms): 10 to 200 s each on 4 vCPUs (AMD EPYC).", "ωB97X-D3(BJ) relaxations of an anion, with its vibrations, and its single points in four functionals and with spin–orbit coupling, in PySCF, 3 runs (1 to 3 atoms): 13 to 233 s each on 4 vCPUs (AMD EPYC).", "CCSD(T) in a quadruple-zeta basis, in PySCF, 3 runs (1 atoms): 7 to 8 s each on 4 vCPUs (AMD EPYC)."]}